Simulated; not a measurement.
{"formula": "Cu2AlCrO4", "space_group": "P-3m1", "property": "band gap", "method": {"name": "HSE06, without phonons or spin–orbit coupling", "program": "our DFT code", "known_error": "In our tests on 44 magnetic insulators of 3d metals, HSE06 missed the measured gap, mostly an edge of absorption, by 0.7 eV on average, and was usually too wide."}, "notes": ["Whether the gap is direct is judged in the zone of the magnetic cell, which is 4 times as large as the crystal's primitive cell and folds its bands.", "Excitations within a partly filled d shell can absorb light far below this gap.", "The remaining notes are on the crystal's structure and ground state.", "r²SCAN binds monovalent Cu in oxides too weakly against divalent Cu and the metal, by about 0.1 eV for each Cu atom in our test against measurement. So it makes Cu₂O unstable against CuO and Cu, though the real one is stable.", "r²SCAN+U can choose the wrong magnetic order, or give one to a crystal that really has none."], "caution": "The crystal's structure or ground state is in some doubt; see the notes after the results.", "structure": {"cell": {"a": 2.9, "c": 11.388}, "sites": [["Cu", "2d", "1/3", "2/3", 0.2467], ["Al", "1a", 0, 0, 0], ["Cr", "1b", 0, 0, 0.5], ["O", "2d", "1/3", "2/3", 0.0833], ["O", "2d", "1/3", "2/3", 0.4082]], "relaxed_in": "r²SCAN+U (U = 1 eV on Cr)", "starting_structure": "a calculated one from the Open Quantum Materials Database"}, "values": {"band_gap_eV": 3.54, "gap_type": "indirect", "least_direct_gap_eV": 3.62, "sizes_of_the_largest_moments_within_atomic_spheres_μB": {"Cr": 2.43}}, "measured": ["Measured on AlCr(CuO2)2 (alloy, R-3m): smallest direct gap 3.17 eV (film, transmittance)."], "ground_state": {"method": "r²SCAN+U", "program": "our DFT code", "energy_above_hull_meV_per_atom": 9, "band_gap_eV": 2.31, "magnetic_order": "antiferromagnetic"}, "repeats": [{"of": "a hybrid functional", "report": ["VASP repeated HSE06 on the ground state's structure, at the same band edges, and found a gap of 3.53 eV. It ran on a coarse k-mesh. Its gap is corrected by the change in our DFT code's from that mesh to a finer one, which is under 0.01 eV and is included in that figure.", "Moments in HSE06: Cr 2.43 (2.40 before) μB, with a net moment of 0.00 μB per formula unit."], "run_times": {"this_calculation": ["Our DFT code, HSE06 single point with band energies (32 atoms, 6 k-points, bands at 2 k-points, spin-polarised): 31 s on 16 vCPUs (AMD EPYC)."]}}], "notes_on_the_results": {"notes": ["The remaining notes are on the crystal's structure and ground state.", "A non-collinear magnetic order, of which none was calculated, is likely to be lower.", "In its magnetic order, a distortion strains the crystal by up to 0.2% and shifts atoms by up to 0.02 Å, which is averaged out in the structure that is given."]}, "run_times": {"this_property": ["Our DFT code, HSE06 single point with band energies (32 atoms, 25 k-points, bands at 8 k-points, spin-polarised): 1.9 min on 16 vCPUs (AMD EPYC)."]}}